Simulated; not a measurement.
{"formula": "FeNiP", "space_group": "P-62m", "property": "electric field gradients and quadrupole couplings", "method": {"name": "r²SCAN", "program": "our DFT code", "known_error": "In our tests on 74 crystals, none a known magnet or with a U, 83 quadrupole couplings lay typically 10% from the measured ones, but small ones can be far off, and in four salts with nearly degenerate d orbitals Fe's Mössbauer splittings were mostly 1.6 to 3 times too large."}, "notes": ["The gradients are for atoms at rest. Vzz is the tensor's principal value of largest size. A coupling is the size of eQVzz/h, for the isotope's tabulated quadrupole moment Q (Stone, IAEA, INDC(NDS)-0833, 2021). A site's number counts its element's sites in the structure's order.", "The gradient at Ni is less sure than the known error says. In our repeats of gradients over 0.3 × 10²¹ V/m² that passed our other checks, our DFT code's and VASP's sizes differed by over a quarter at 17 of 48 sites of Ni and 12 of 44 of Ir, against 4% of all others.", "The remaining notes are on the crystal's structure and ground state.", "A crystal with this formula and space group has been made, but this one began from another, predicted structure, and needn't have the same arrangement of atoms.", "r²SCAN puts the magnetic metals Cr, Fe and Co too low in energy beside many of their compounds, so one that has been made can seem unstable, most of all where that element is among its competing phases.", "r²SCAN can give a metal moments that are too large, or that the real one lacks, and can choose the wrong order."], "caution": "Some of these results are doubtful; see the notes after them.", "values": {"sites": {"Fe": {"Vzz_1e21_V_per_m2": 1.31, "asymmetry": 0.92}, "Ni": {"Vzz_1e21_V_per_m2": 2.34, "asymmetry": 0.6, "Vzz_axis": "along c", "isotope": "61Ni", "quadrupole_coupling_size_MHz": 9.18, "highest_NQR_line_MHz": 4.86}, "P1": {"Vzz_1e21_V_per_m2": -2.61, "asymmetry": 0.01}, "P2": {"Vzz_1e21_V_per_m2": 4.22, "asymmetry": 0.03}}}, "structure": {"cell": {"a": 5.809, "c": 3.375}, "sites": [["Fe", "3f", 0.2574, 0, 0], ["Ni", "3g", 0.5972, 0, 0.5], ["P", "1b", 0, 0, 0.5], ["P", "2c", "1/3", "2/3", 0]], "relaxed_in": "r²SCAN", "starting_structure": "a calculated one from the Open Quantum Materials Database"}, "ground_state": {"method": "r²SCAN", "program": "our DFT code", "energy_above_hull_meV_per_atom": 52, "magnetic_order": "antiferromagnetic"}, "notes_on_the_results": {"notes": ["By Löwdin's projections, Ni's d orbitals hold 8.89 electrons, and dxy + dx²−y² − (dxz + dyz)/2 − dz² is +0.08, with z along the axis of Vzz. These counts move charge from anions to cations, so they compare only between sites with like neighbours, and to about 0.03 electron. A positive imbalance makes Vzz more positive, but uneven p orbitals, which aren't counted, often outweigh it.", "At Fe, P1 and P2, a coarser mesh of k-points may change the gradient by up to a quarter, or by 0.04 × 10²¹ V/m² where it is small.", "The gradients are those of the magnetic state, whose order, uneven filling of the orbitals or slight distortion can give a site a gradient or an asymmetry that the structure's symmetry forbids. Where it makes a site's atoms differ, the largest is given. Vzz runs from +1.75 to +2.34 at Ni and from +1.20 to +1.31 at Fe. An NQR line leaves out the hyperfine field of that order, which would split it.", "Where the asymmetry is near 1, Vzz's sign and axis say little.", "The remaining notes are on the crystal's structure and ground state.", "The crystal lies 52 meV per atom above another structure of this formula, one built by analogy with a form of FeCoP, in space group Pnma.", "In its magnetic order, a distortion strains the crystal by up to 0.3% and shifts atoms by up to 0.02 Å, which is averaged out in the structure that is given."]}, "run_times": {"this_property": ["Our DFT code, r²SCAN single point with electric field gradients, 2 runs (18 atoms, spin-polarised): 91 s (576 k-points) and 3.6 min (1,152 k-points) on 16 vCPUs (Intel Xeon).", "Our DFT code, r²SCAN single point (18 atoms, 800 k-points, spin-polarised): 4.3 min on 16 vCPUs (Intel Xeon).", "Together these used 2.5 vCPU-hours."]}}